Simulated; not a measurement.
{"formula": "Ba2Au7Al12", "space_group": "P-6", "property": "orbital make-up of the electronic states", "method": {"name": "r²SCAN, with Löwdin's projections of the states", "program": "our DFT code", "known_error": "In our tests on 61 crystals, our DFT code and VASP agreed within 0.05 eV on a centre and 1 point on a share nine times in ten, but another choice of orbitals often changes a share by 10 to 60% of itself, and typically moves a centre by 0.1 eV, or by 0.3 for an early metal's d and 0.7 for a metal's p."}, "notes": ["Our DFT code projects the states on free atoms' orbitals, made orthogonal by Löwdin's method, and our own script averages over energy, so counts and shares are approximate.", "A shell's centre is the mean energy of the middle 80% of its filled states, over all its element's atoms, and its marks are the means around their 10% and 90% points. Its count includes its share of the bonds, so a formally empty shell has one too.", "Energies are from the Fermi level, and states are counted down to −12 eV, or −17 for Ba 5p and Al 3p. A shell may have gaps between its marks, so its centre is a mean and needn't be a level. Weight in a distant band can pull a mark far out, and the centre too.", "Densities of states are of both spins, and are converged to about 5%, except beside narrow peaks and in dips. Those at the Fermi level are averaged over about 0.1 eV, so beside a steep edge they take in its tail.", "The rest of the states lies in shells that aren't named, such as most elements' outer s, or in no orbital, as between the atoms. Most metals' empty p shells aren't projected on, so their neighbours' counts and shares take in part of that weight.", "The empty d shell of Ba is projected on for the shares, and not for the counts.", "The d shell of Ba is wide enough to take in part of the neighbours' states, so its weight at the Fermi level can be too high.", "These states are calculated without spin–orbit coupling, which would split Au 5d and Ba 5p."], "structure": {"cell": {"a": 10.492, "c": 4.231}, "sites": [["Ba", "1a", 0, 0, 0], ["Ba", "1d", "1/3", "2/3", 0.5], ["Au", "1e", "2/3", "1/3", 0], ["Au", "3j", 0.0544, 0.4374, 0], ["Au", "3k", 0.2655, 0.2399, 0.5], ["Al", "3j", 0.1077, 0.7171, 0], ["Al", "3j", 0.3829, 0.1896, 0], ["Al", "3k", 0.0328, 0.2771, 0.5], ["Al", "3k", 0.5452, 0.4307, 0.5]], "relaxed_in": "r²SCAN", "starting_structure": "a calculated one from the Alexandria database"}, "values": {"filled_shells": {"Ba 5p": {"electrons_per_atom": 5.9, "centre_eV": -13.42, "lower_mark_eV": -13.6, "upper_mark_eV": -11.5}, "Au 5d": {"electrons_per_atom": 9.5, "centre_eV": -5.92, "lower_mark_eV": -6.9, "upper_mark_eV": -4.6}, "Al 3p": {"electrons_per_atom": 2.3, "centre_eV": -3.85, "lower_mark_eV": -8.4, "upper_mark_eV": -0.6}}, "states_at_the_fermi_level_per_eV_per_atom": 0.32, "mean_states_per_eV_per_atom_in_ranges_from_the_fermi_level": {"−1.5 to 0 eV": 0.35, "−0.3 to 0 eV": 0.35, "0 to 0.3 eV": 0.29, "0 to 1.5 eV": 0.28}, "shares_at_the_fermi_level_percent": {"Al 3p": 55, "Ba 5d": 12, "Au 5d": 8, "the rest": 25}, "states_at_the_fermi_level_per_eV_per_atom_of_its_element": {"Ba 5d": 0.4, "Au 5d": 0.076, "Al 3p": 0.3}}, "ground_state": {"method": "r²SCAN", "program": "our DFT code", "energy_above_hull_meV_per_atom": 67, "magnetic_order": "none"}, "notes_on_the_results": {"notes": ["Within 1.5 eV of the Fermi level the density of states, per eV and atom and averaged over about 0.1 eV, is highest (0.44) at the lower end of that range. Within 1.5 eV of the Fermi level it is lowest (0.21) at +1.15 eV."]}, "run_times": {"this_property": ["Our DFT code, r²SCAN single point with density of states, 2 runs (21 atoms, 144 k-points, 1,024-point k-mesh for the density of states): 61 to 68 s each on 16 vCPUs (AMD EPYC).", "Of these, the runs added for the analysis of the shells (methods run: r²SCAN) used 16 vCPU-minutes.", "Of these, the runs added for the analysis of the Fermi level (methods run: r²SCAN) used 18 vCPU-minutes.", "A calculation may also rest on runs that weren't added for it."]}}